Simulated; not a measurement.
{"material": "amorphous SiO₂/largely crystalline HfO₂ with an oxide layer of 75% Ge and 25% Pm", "family": "dipole layers between amorphous silica and largely crystalline hafnia", "design": {"dopant": "Ge", "codopant": "Pm", "share": 25}, "added_cations_1e14_per_cm2": {"Ge": 5.44, "Pm": 1.81}, "method": "Learned potentials made this structure. NEP89 quenched the two films, and PET-MAD relaxed them, and then, with every mass set to 25 u, melted the middle of the stack at 5000 K, held it at 3200 K for 4.5 ps, cooled it to 1400 K in 9 ps and then to 100 K, and relaxed it. r²SCAN in our DFT code at 500 eV (PAW, Γ point, dipole correction) then relaxed it for up to 12 steps, towards 0.12 eV/Å. Atoms tagged 0 stayed where the potentials put them, and those tagged 2 moved as one body. The undoped stacks' and crystalline oxides' values were calculated beforehand in our DFT code, with the same PAW files. A threshold shift is the vacuum step of a blank, which is the same stack with a layer of HfO₂, less this stack's. The learned potential is poor for open 4f shells, so it melted La in place of Pm, and only the DFT relaxation tells the two apart. There Pm is trivalent, with its 4f electrons held in the core, so their levels are left out of the gap.", "check_against_measurements": "This method missed its check: for six elements, differences between mean shifts were 0.32 V off, where 0.25 was allowed and predicting no change gives 0.44. That supports a large change's direction, and not its size. The other quantities are unchecked. No measured shift was compared for Ge. No measured shift was compared for Pm.", "limits": "There is no silicon channel, gate metal or fixed charge, and the layer was put at the interface by hand. The potentials have no explicit long-range electrostatics. PET-MAD's energies favour large dipoles more than r²SCAN's do, so it probably exaggerates differences between layers. The slab's free faces can set its gap. The melt's height is fixed by an assumed volume for each oxide, which the added thickness mostly repeats.", "note": "This is one small glass. Its step scatters from glass to glass by 0.6 to 1.2 V, depending on the layer, so only the mean of many is a prediction. A state's shares are as our DFT code divides it among the atoms, and another division would give other shares.", "caution": "Some of these results are doubtful; see the notes after them.", "zero_of_the_shifts": "The blank only adds HfO₂ to HfO₂, which should shift nothing, yet its vacuum step lies 0.26 ± 0.05 V from that of the stack with no layer, for an unknown cause. So the zero of these shifts is unsure by about that much, and those from the blank were mostly more negative than the measured ones. This layer's mean shift is negative from the blank and positive from the stack with no layer, so the calculation doesn't show which way it moves a threshold.", "threshold_shift_of_all_cells_V": {"mean": -0.128, "standard_error": 0.075, "cells": 126, "mean_from_the_stack_with_no_layer": 0.147}, "r2SCAN": {"vacuum_step_hafnia_less_silica_eV": 0.27, "slab_gap_eV": 2.677, "highest_filled_state_shares": {"O": 0.96, "Si": 0.0, "Hf": 0.04, "Ge": 0.0, "Pm": 0.0}, "lowest_empty_state_shares": {"O": 0.6, "Si": 0.04, "Hf": 0.04, "Ge": 0.3, "Pm": 0.02}, "threshold_shift_V": -1.863, "largest_force_left_eV_per_angstrom": 1.089, "dopants": {"Ge": {"effective_coordination_number": 3.96, "oxygen_bond_angstrom": 1.769, "share_of_its_oxygens_on_Si": 0.3, "share_of_its_oxygens_on_Hf": 0.5}, "Pm": {"effective_coordination_number": 5.24, "oxygen_bond_angstrom": 2.344, "share_of_its_oxygens_on_Si": 0.36, "share_of_its_oxygens_on_Hf": 0.36}}, "Si_O_Si_bridges": 41, "oxygens_on_one_Si": 14, "O_O_bonds": 0}, "structure_from_the_learned_potentials": {"cell_angstrom": [10.5, 10.5, 29.0], "elements": "O O O Si O O Si O O Si Si Si O O Si Si O Si O Si O Si Si Si O O Si O Si O O O Si Si O O Si O O Si O O Si O O O O O O O O O O Si O Si Si O O Si O O O O O O O O Si O O O O O O O Hf Hf Hf Hf Hf Hf O Hf O Hf O O O O Hf O Hf O O O Hf O O Hf O O O O O O Hf Hf O O O O Hf Hf O O O O O O O O O O Hf O O O O O Hf Hf Hf Hf O Hf O Hf O O O O O Hf Ge Pm O O O O O Ge O O Ge Ge O Ge Ge O O O O O O O Pm", "tags": "10010000100000111011110111110010001010000100001011110011000110000111010121122221211111121222112222112211111121212121211121222121221122221212122111111111111111111111111", "positions_angstrom": [[2.911, 2.011, 20.206], [1.394, 6.51, 7.393], [8.62, 4.161, 5.135], [9.564, 6.022, 10.394], [8.257, 10.079, 8.675], [5.277, 7.773, 5.607], [3.845, 8.242, 6.175], [9.301, 0.424, 6.574], [4.694, 8.266, 10.188], [4.896, 7.31, 8.886], [1.675, 0.043, 8.761], [8.517, 4.153, 8.263], [9.757, 8.275, 7.307], [2.667, 0.768, 7.724], [8.413, 9.987, 10.299], [7.107, 2.224, 11.075], [5.777, 1.723, 12.011], [6.628, 7.547, 6.461], [4.501, 5.799, 9.464], [1.762, 2.035, 13.145], [4.09, 2.038, 9.922], [8.765, 0.306, 15.47], [4.367, 3.67, 6.178], [0.852, 10.146, 11.513], [9.936, 9.768, 10.807], [0.217, 5.259, 11.221], [7.264, 7.463, 11.782], [9.378, 4.664, 13.731], [2.022, 5.938, 6.01], [6.277, 7.185, 8.028], [7.399, 8.862, 10.954], [3.202, 4.806, 6.044], [3.911, 0.792, 6.713], [8.727, 9.536, 7.225], [6.497, 2.68, 9.628], [3.847, 7.892, 7.779], [7.907, 3.995, 13.578], [3.892, 2.138, 5.755], [4.679, 3.568, 7.767], [0.535, 7.675, 8.113], [0.061, 2.708, 6.304], [8.539, 4.981, 9.656], [7.195, 4.681, 5.806], [7.486, 8.92, 6.393], [1.434, 8.998, 8.357], [0.747, 5.16, 5.293], [8.321, 0.381, 13.928], [3.81, 9.864, 5.932], [10.343, 7.062, 9.454], [8.0, 0.93, 10.904], [7.14, 0.527, 16.081], [3.24, 1.82, 12.422], [7.202, 4.192, 7.344], [10.064, 4.243, 5.955], [8.679, 6.736, 11.555], [4.703, 5.58, 11.044], [5.148, 2.332, 8.696], [7.341, 6.294, 5.744], [0.371, 0.977, 8.56], [4.344, 2.443, 11.46], [1.98, 0.057, 10.355], [2.702, 7.331, 5.421], [9.688, 4.899, 7.406], [8.979, 2.593, 8.38], [5.714, 4.137, 5.328], [3.41, 6.106, 11.936], [4.712, 4.018, 11.517], [5.026, 10.124, 14.11], [9.943, 1.676, 7.428], [6.945, 7.806, 13.368], [5.21, 1.019, 7.709], [0.746, 0.954, 12.498], [9.964, 0.872, 23.865], [4.422, 4.963, 18.187], [7.975, 1.33, 18.493], [1.215, 3.266, 21.849], [2.967, 4.683, 22.33], [1.215, 2.02, 23.436], [8.22, 7.265, 23.44], [9.852, 5.598, 18.405], [6.467, 4.684, 22.329], [7.704, 2.663, 16.942], [1.95, 1.957, 14.721], [8.345, 8.262, 19.79], [1.381, 4.886, 18.234], [2.761, 0.731, 18.662], [6.715, 9.611, 20.121], [8.226, 8.514, 21.857], [7.775, 3.319, 12.068], [1.216, 5.793, 22.049], [9.967, 9.929, 22.343], [1.218, 8.515, 21.856], [1.317, 3.305, 19.723], [10.237, 6.339, 16.619], [9.97, 8.561, 23.819], [2.966, 8.563, 23.813], [8.216, 2.018, 23.435], [2.964, 3.315, 23.805], [6.184, 4.37, 20.143], [6.519, 5.257, 18.463], [9.965, 3.314, 23.81], [4.715, 0.545, 22.046], [9.922, 9.77, 20.086], [2.77, 8.926, 14.762], [0.714, 1.591, 18.753], [2.809, 9.876, 20.128], [6.496, 10.441, 18.386], [3.394, 2.7, 15.894], [4.718, 5.797, 22.042], [6.088, 6.364, 11.431], [6.464, 3.314, 23.8], [8.331, 4.416, 17.548], [2.964, 9.931, 22.339], [6.394, 1.103, 14.183], [2.971, 6.12, 23.858], [3.306, 0.639, 16.541], [8.218, 0.541, 22.05], [10.15, 4.383, 20.095], [9.454, 1.517, 16.371], [3.002, 4.515, 20.152], [2.966, 0.875, 23.861], [10.255, 7.368, 19.294], [1.214, 0.543, 22.052], [4.713, 3.271, 21.846], [6.466, 9.932, 22.338], [5.732, 7.206, 18.603], [6.468, 6.121, 23.857], [2.638, 7.118, 19.602], [8.222, 3.265, 21.848], [8.218, 5.794, 22.046], [9.867, 0.169, 18.119], [4.565, 3.126, 19.526], [4.714, 2.021, 23.43], [4.719, 7.267, 23.436], [9.967, 6.119, 23.862], [9.968, 4.68, 22.334], [4.894, 1.058, 18.863], [1.218, 7.266, 23.441], [3.485, 4.415, 14.742], [6.469, 8.563, 23.81], [1.202, 9.606, 17.985], [4.717, 8.519, 21.854], [6.464, 0.874, 23.859], [1.334, 8.531, 19.812], [3.152, 5.71, 13.703], [0.916, 7.982, 15.986], [7.629, 2.896, 14.734], [1.524, 8.912, 12.26], [3.041, 2.784, 17.865], [6.73, 5.088, 13.773], [5.024, 9.174, 16.833], [2.905, 5.729, 18.635], [1.408, 6.103, 13.79], [8.246, 9.272, 18.077], [4.848, 7.422, 17.164], [0.377, 4.935, 12.905], [6.014, 3.229, 17.753], [3.957, 9.881, 15.534], [6.123, 6.592, 14.366], [6.114, 6.596, 16.103], [3.169, 6.928, 17.022], [9.703, 9.623, 16.002], [5.102, 2.179, 15.139], [1.377, 3.543, 12.736], [4.411, 6.954, 14.041], [8.045, 6.356, 19.215], [3.736, 8.785, 12.233]]}, "structure_after_r2SCAN": {"cell_angstrom": [10.5, 10.5, 29.0], "elements": "O O O Si O O Si O O Si Si Si O O Si Si O Si O Si O Si Si Si O O Si O Si O O O Si Si O O Si O O Si O O Si O O O O O O O O O O Si O Si Si O O Si O O O O O O O O Si O O O O O O O Hf Hf Hf Hf Hf Hf O Hf O Hf O O O O Hf O Hf O O O Hf O O Hf O O O O O O Hf Hf O O O O Hf Hf O O O O O O O O O O Hf O O O O O Hf Hf Hf Hf O Hf O Hf O O O O O Hf Ge Pm O O O O O Ge O O Ge Ge O Ge Ge O O O O O O O Pm", "tags": "10010000100000111011110111110010001010000100001011110011000110000111010121122221211111121222112222112211111121212121211121222121221122221212122111111111111111111111111", "positions_angstrom": [[2.758, 1.414, 19.852], [1.394, 6.51, 7.393], [8.62, 4.161, 5.135], [9.654, 5.961, 10.394], [8.257, 10.079, 8.675], [5.277, 7.773, 5.607], [3.845, 8.242, 6.175], [9.301, 0.424, 6.574], [4.75, 8.287, 10.151], [4.896, 7.31, 8.886], [1.675, 0.043, 8.761], [8.517, 4.153, 8.263], [9.757, 8.275, 7.307], [2.667, 0.768, 7.724], [8.456, 9.956, 10.292], [7.183, 2.226, 10.909], [5.865, 1.708, 11.819], [6.628, 7.547, 6.461], [4.512, 5.822, 9.514], [1.922, 1.884, 13.168], [4.09, 2.068, 9.897], [8.762, -0.125, 14.974], [4.367, 3.67, 6.178], [0.906, 10.019, 11.498], [9.977, 9.779, 10.766], [0.326, 5.196, 11.176], [7.387, 7.421, 11.791], [9.55, 4.401, 13.64], [2.022, 5.938, 6.01], [6.277, 7.185, 8.028], [7.474, 8.823, 10.967], [3.202, 4.806, 6.044], [3.911, 0.792, 6.713], [8.727, 9.536, 7.225], [6.542, 2.692, 9.496], [3.847, 7.892, 7.779], [8.077, 3.772, 13.383], [3.892, 2.138, 5.755], [4.679, 3.568, 7.767], [0.535, 7.675, 8.113], [0.061, 2.708, 6.304], [8.577, 4.976, 9.646], [7.195, 4.681, 5.806], [7.486, 8.92, 6.393], [1.434, 8.998, 8.357], [0.747, 5.16, 5.293], [8.381, 0.016, 13.438], [3.81, 9.864, 5.932], [10.369, 7.028, 9.435], [8.034, 0.914, 10.808], [7.138, 0.041, 15.576], [3.374, 1.692, 12.387], [7.202, 4.192, 7.344], [10.064, 4.243, 5.955], [8.784, 6.68, 11.544], [4.749, 5.58, 11.095], [5.148, 2.332, 8.696], [7.341, 6.294, 5.744], [0.371, 0.977, 8.56], [4.397, 2.439, 11.438], [1.998, 0.041, 10.347], [2.702, 7.331, 5.421], [9.688, 4.899, 7.406], [8.979, 2.593, 8.38], [5.714, 4.137, 5.328], [3.503, 6.085, 12.052], [4.803, 4.001, 11.471], [5.017, 9.753, 13.691], [9.943, 1.676, 7.428], [7.253, 7.66, 13.419], [5.21, 1.019, 7.709], [0.966, 0.66, 12.662], [9.837, 0.334, 23.351], [4.124, 4.405, 17.263], [7.85, 0.837, 18.014], [1.088, 2.727, 21.335], [2.84, 4.144, 21.816], [1.088, 1.482, 22.923], [8.093, 6.726, 22.926], [9.66, 5.107, 17.991], [6.34, 4.146, 21.816], [7.606, 2.165, 16.468], [2.163, 2.049, 14.715], [8.225, 7.743, 19.316], [1.166, 4.236, 17.681], [2.645, 0.185, 18.203], [6.57, 9.043, 19.601], [8.099, 7.976, 21.344], [7.937, 3.32, 11.804], [1.089, 5.255, 21.536], [9.84, 9.391, 21.829], [1.091, 7.976, 21.343], [1.183, 2.709, 19.221], [10.166, 6.129, 16.416], [9.844, 8.023, 23.306], [2.839, 8.025, 23.299], [8.089, 1.48, 22.921], [2.837, 2.777, 23.291], [5.986, 3.846, 19.569], [6.266, 4.764, 17.897], [9.838, 2.776, 23.296], [4.588, 0.006, 21.532], [9.827, 9.238, 19.549], [2.703, 8.728, 14.407], [0.619, 1.0, 18.297], [2.653, 9.282, 19.624], [6.4, 9.91, 17.893], [3.824, 2.607, 15.822], [4.591, 5.259, 21.528], [6.142, 6.39, 11.458], [6.337, 2.776, 23.287], [8.161, 3.913, 17.104], [2.837, 9.393, 21.825], [6.428, 0.719, 13.707], [2.844, 5.582, 23.344], [3.512, 0.319, 16.216], [8.091, 0.003, 21.537], [10.026, 3.804, 19.594], [9.395, 1.069, 15.936], [2.908, 4.02, 19.606], [2.839, 0.336, 23.347], [10.048, 6.693, 19.22], [1.087, 0.004, 21.538], [4.586, 2.733, 21.333], [6.338, 9.394, 21.824], [5.147, 6.513, 18.291], [6.341, 5.583, 23.344], [2.381, 6.633, 18.574], [8.095, 2.727, 21.335], [8.092, 5.256, 21.532], [9.741, -0.352, 17.606], [4.447, 2.432, 19.214], [4.587, 1.482, 22.917], [4.592, 6.729, 22.922], [9.84, 5.581, 23.348], [9.84, 4.142, 21.821], [4.842, 0.531, 18.54], [1.091, 6.728, 22.927], [3.896, 4.184, 14.453], [6.342, 8.025, 23.296], [1.078, 9.056, 17.461], [4.59, 7.981, 21.34], [6.336, 0.336, 23.345], [1.137, 7.984, 19.284], [3.354, 5.723, 13.948], [0.895, 7.638, 15.511], [7.724, 2.522, 14.336], [1.457, 8.628, 12.009], [2.925, 2.226, 17.632], [6.933, 4.876, 13.64], [5.02, 8.697, 16.451], [2.693, 5.003, 18.092], [1.532, 5.816, 13.822], [8.139, 8.764, 17.589], [4.654, 6.944, 16.7], [0.557, 4.691, 12.815], [5.763, 2.698, 17.102], [4.004, 9.548, 15.166], [6.398, 6.379, 14.268], [6.214, 6.192, 15.979], [3.117, 6.499, 15.925], [9.663, 9.176, 15.524], [5.218, 1.781, 14.688], [1.395, 3.239, 12.468], [4.727, 6.925, 13.963], [7.769, 5.955, 18.546], [3.64, 8.508, 12.111]]}, "notes_on_the_results": {"known_limit": "Where our DFT code holds a lanthanide's 4f shell in the core, it uses pslibrary's PAW files with an added f projector. That projector was set by agreement with VASP, so a repeat in VASP isn't wholly independent. "}, "run_times": ["melt and quench of 2 cells with the learned potential PET-MAD, 64 runs (167 atoms): 2,065 to 4,726 s each on 4 vCPUs (AMD EPYC, Intel Xeon).", "r²SCAN relaxation in our DFT code, 127 runs (167 atoms): 105 to 1,175 s each on 16 vCPUs (AMD EPYC, Intel Xeon).", "HSE06 single point in our DFT code, 4 runs (167 atoms): 451 to 855 s each on 16 vCPUs (AMD EPYC)."]}